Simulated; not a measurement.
{"formula": "BaVN2", "space_group": "Cmce", "property": "elastic stiffness", "method": {"name": "r²SCAN, from the stresses under strains of about 1% with the atoms relaxed, at 0 K", "program": "dft", "known_error": "In our tests of r²SCAN on semiconductors and insulators without moments, the bulk modulus was typically 6% from the measured one (167 crystals), and the shear modulus 4%, mostly too high (57). The strained cells have tetrahedra with Blöchl's correction."}, "notes": ["The constants are the independent ones, in Voigt's notation, with x along a and y in the plane of a and b.", "The first three moduli are a polycrystal's, as Hill's means of Reuss's and Voigt's bounds, and they give the sound speeds and the Debye temperature. The hydrostatic bulk modulus is a single crystal's, in the limit of zero pressure. The minimum conductivity is Cahill's estimate of what vibrations alone would carry in the same solid fully disordered, at high temperature, and isn't the crystal's.", "An elastically stable crystal can still have unstable vibrations."], "caution": "The crystal's structure or ground state is in some doubt; see the notes after the results.", "values": {"bulk_modulus_GPa": 94.0, "shear_modulus_GPa": 32.2, "young_modulus_GPa": 86.7, "poisson_ratio": 0.35, "elastically_stable": true, "elastic_constants_GPa": {"C11": 173, "C12": 59.1, "C13": 46.5, "C22": 134, "C23": 72.0, "C33": 189, "C44": 32.2, "C55": 22.2, "C66": 17.7}, "density_g_per_cm3": 5.43, "hydrostatic_bulk_modulus_GPa": 93.5, "bulk_modulus_bounds_GPa": [93.5, 94.6], "shear_modulus_bounds_GPa": [28.8, 35.6], "universal_anisotropy_index": 1.2, "bulk_over_shear_modulus": 2.92, "young_moduli_along_x_y_z_GPa": [145, 96.2, 149], "linear_compressibilities_along_x_y_z_per_TPa": [3.54, 4.42, 2.74], "longitudinal_sound_speed_km_per_s": 5.02, "transverse_sound_speed_km_per_s": 2.43, "mean_sound_speed_km_per_s": 2.74, "debye_temperature_K": 320, "minimum_lattice_thermal_conductivity_W_per_m_K": 0.85}, "structure": {"cell": {"a": 5.785, "b": 11.855, "c": 7.709}, "sites": [["Ba", "8f", 0, 0.1692, 0.0701], ["V", "8f", 0, 0.0549, 0.642], ["N", "8e", 0.25, 0.3838, 0.25], ["N", "8f", 0, 0.1032, 0.412]], "relaxed_in": "r²SCAN", "starting_structure": "a calculated one from the Materials Project"}, "ground_state": {"method": "r²SCAN", "program": "dft", "energy_above_hull_meV_per_atom": 25, "magnetic_order": "none"}, "notes_on_the_results": {"notes": ["The remaining notes are on the crystal's structure and ground state.", "In r²SCAN, a gap as narrow as this crystal's is often half the real one, or less."]}, "run_times": {"this_property": ["r²SCAN relaxation in a fixed cell for the elastic constants, 7 runs (16 atoms, 1,296 k-points): from 25 s (1 step) to 70 s (5 steps) on 16 vCPUs (AMD EPYC), summing to 6.3 min.", "r²SCAN single point for the elastic constants (16 atoms, 1,296 k-points): 22 s on 16 vCPUs (AMD EPYC).", "Together these used 1.8 vCPU-hours."]}}